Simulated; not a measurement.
{"formula": "MgPd6As2", "space_group": "C2/m", "property": "plasma frequency and Fermi velocity", "method": {"name": "r²SCAN", "program": "The DFT code and BoltzTraP2 26.3.1", "known_error": "In our tests on 28 metals, its plasma frequencies missed the measured ones by 13% in the median and were mostly too high, most of all in the magnets Fe and FeSn, at 1.7 and 2.6 times the measured."}, "notes": ["BoltzTraP2 interpolated the bands from 1150 irreducible k-points. The sums over the Fermi surface are at 300 K, without spin–orbit coupling. The plasma frequency is Drude's, unscreened. All electrons are taken to have one mean free path λ, which isn't calculated. Correlations that make electrons heavier are left out."], "structure": {"cell": {"a": 8.687, "b": 4.463, "c": 8.005, "beta": 116.27}, "sites": [["Mg", "2a", 0, 0, 0], ["Pd", "4i", 0.0353, 0, 0.6891], ["Pd", "4i", 0.3159, 0, 0.4127], ["Pd", "4i", 0.357, 0, 0.0645], ["As", "4i", 0.3305, 0, 0.7295]], "relaxed_in": "r²SCAN", "starting_structure": "a calculated one from the Alexandria database"}, "values": {"plasma_frequency_eV": 4.18, "rms_fermi_velocity_1e5_m_per_s": 5.55, "resistivity_times_mean_free_path_1e-16_ohm_m2": 16.3, "lowest_plasma_frequency_eV": 3.14, "highest_plasma_frequency_eV": 4.86, "resistivity_times_mean_free_path_along_best_axis_1e-16_ohm_m2": 12.1, "resistivity_times_mean_free_path_along_worst_axis_1e-16_ohm_m2": 27.0}, "ground_state": {"method": "r²SCAN", "program": "dft", "energy_above_hull_meV_per_atom": 57, "magnetic_order": "none"}, "notes_on_the_results": {"notes": ["The plasma frequency is 4.86 eV along b, 4.35 at 11° from a and 3.14 at 11° from the normal to the ab plane, with a root mean square of 4.18. On their own k-mesh, these sums have 0.33 states per eV and atom at the Fermi level.", "The resistivity times λ is 12.1 × 10⁻¹⁶ Ω m² along b, 15.6 at 8° from a and 27.0 at 8° from the normal to the ab plane, with a harmonic mean of 16.3."]}, "run_times": {"this_property": ["r²SCAN single point with band energies, 5 runs (9 atoms, 375 k-points): from 10 s (bands at 163 k-points) to 28 s (bands at 1,150 k-points) on 16 vCPUs (AMD EPYC), summing to 86 s.", "BoltzTraP2, band interpolation and Boltzmann transport, 3 runs (9 atoms, 5 bands): from 6 s (163 irreducible k-points) to 9 s (1,150 irreducible k-points) on 4 vCPUs (Intel Xeon), summing to 21 s.", "Together these used 24 vCPU-minutes."]}}